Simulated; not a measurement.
{"formula": "Li2Sr2AsP", "space_group": "P-6m2", "property": "orbital make-up of the electronic states", "method": {"name": "r²SCAN, with Löwdin's projections of the states", "program": "our DFT code", "known_error": "In our tests on 61 crystals, our DFT code and VASP agreed within 0.05 eV on a centre and 1 point on a share nine times in ten, but another choice of orbitals often changes a share by 10 to 60% of itself, and typically moves a centre by 0.1 eV, or by 0.3 for an early metal's d and 0.7 for a metal's p."}, "notes": ["Our DFT code projects the states on free atoms' orbitals, made orthogonal by Löwdin's method, and our own script averages over energy, so counts and shares are approximate.", "A shell's centre is the mean energy of the middle 80% of its filled states, over all its element's atoms, and its marks are the means around their 10% and 90% points. Its count includes its share of the bonds, so a formally empty shell has one too.", "Energies are from the valence-band top, and states are counted down to −17 eV. A shell may have gaps between its marks, so its centre is a mean and needn't be a level. Weight in a distant band can pull a mark far out, and the centre too.", "The shares of the highest filled and the lowest empty state are means over any states that are degenerate with them. Those within 0.3 eV can differ, since a flatter band nearby can outweigh that state.", "The rest of the states lies in shells that aren't named, such as most elements' outer s, or in no orbital, as between the atoms. Most metals' empty p shells aren't projected on, so their neighbours' counts and shares take in part of that weight.", "The empty d shell of Sr is projected on for the shares, and not for the counts.", "The d shell of Sr is wide enough to take in part of the neighbours' states, so its weight in the filled states can be too high.", "The remaining notes are on the crystal's structure and ground state.", "The gap in r²SCAN is typically 20 to 30% too narrow, by our tests."], "values": {"filled_shells": {"As 4s": {"electrons_per_atom": 1.7, "centre_eV": -9.46, "lower_mark_eV": -9.6, "upper_mark_eV": -9.1}, "As 4p": {"electrons_per_atom": 5.0, "centre_eV": -1.34, "lower_mark_eV": -2.4, "upper_mark_eV": -0.7}, "P 3p": {"electrons_per_atom": 4.9, "centre_eV": -1.42, "lower_mark_eV": -2.4, "upper_mark_eV": -0.8}}, "shares_within_0.3_eV_of_the_valence_band_top_percent": {"As 4p": 53, "P 3p": 36, "Sr 4d": 8, "the rest": 3}, "shares_within_0.3_eV_of_the_conduction_band_bottom_percent": {"Sr 4d": 85, "P 3p": 2, "As 4p": 1, "the rest": 11}, "shares_of_the_highest_filled_state_percent": {"As 4p": 59, "P 3p": 38, "the rest": 3}, "shares_of_the_lowest_empty_state_percent": {"Sr 4d": 87, "P 3p": 1, "the rest": 12}}, "structure": {"cell": {"a": 4.43, "c": 8.113}, "sites": [["Li", "1a", 0, 0, 0], ["Li", "1d", "1/3", "2/3", 0.5], ["Sr", "2i", "2/3", "1/3", 0.2465], ["As", "1b", 0, 0, 0.5], ["P", "1c", "1/3", "2/3", 0]], "relaxed_in": "r²SCAN", "starting_structure": "a calculated one from the Open Quantum Materials Database"}, "ground_state": {"method": "r²SCAN", "program": "our DFT code", "energy_above_hull_meV_per_atom": 3, "magnetic_order": "none"}, "run_times": {"this_property": ["Our DFT code, r²SCAN single point with density of states, 2 runs (6 atoms, 147 k-points, 1,575-point k-mesh for the density of states): 12 s each on 4 vCPUs (AMD EPYC).", "Of these, the runs added for the analysis of the shells (methods run: r²SCAN) used 48 vCPU-seconds.", "Of these, the runs added for the analysis of the band edges (methods run: r²SCAN) used 48 vCPU-seconds.", "A calculation may also rest on runs that weren't added for it."]}}